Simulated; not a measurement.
{"formula": "CuInS2", "space_group": "I-42d", "property": "surface energy and band edges", "of": {"face": "(1 1 0)", "termination": "S, with CuIn at 0.11 Å beneath it as cut"}, "method": {"name": "r²SCAN on a slab, with HSE06 for the band edges that are marked so", "program": "dft", "known_error": "In our tests on ten faces, ionisation energies were on average 0.4 eV off in HSE06 and 0.8 in r²SCAN, and up to 1.1 and 1.7 too low (MgO), and seven faces' affinities 0.3 and 0.4 eV off on average, and up to 0.9 and 1.2; the surface energy is untested."}, "notes": ["The cut breaks 4.6 Cu–S (2.31 Å) and 4.6 In–S (2.49 Å) bonds per nm², for the two new faces together.", "The slab is bare and stoichiometric. A learned potential (PET-OMat) chose its cut and starting positions, from which r²SCAN relaxed it, with its middle held. A reconstruction may have been missed.", "The remaining notes are on the crystal's structure and ground state.", "r²SCAN puts Cu's and Ag's filled d levels too high, so such a compound's gap is typically 0.6 to 1.1 eV too narrow, and can close."], "structure": {"cell": {"a": 5.522, "c": 11.131}, "sites": [["Cu", "4a", 0, 0, 0], ["In", "4b", 0, 0, 0.5], ["S", "8d", 0.2217, 0.25, 0.125]], "relaxed_in": "r²SCAN", "starting_structure": "a measured one from the Crystallography Open Database", "slab": {"atoms": 40, "thickness_A": 19.5, "surface_cell": {"a": 6.8, "b": 6.8, "gamma": 109.9}}}, "values": {"surface_energy_J_per_m2": 0.52, "ionisation_energy_eV": 5.16, "electron_affinity_eV": 4.8, "ionisation_energy_hse06_eV": 5.8, "electron_affinity_hse06_eV": 4.6, "gap_at_face_eV": 0.36, "tensile_surface_stress_averaged_over_directions_N_per_m": 0.1, "outer_atoms_move_out_from_slab_middle_A": {"S": -0.02}}, "measured": ["Measured on CuInS2 (chalcopyrite, I-42d): electron affinity 4.04 eV.", "Measured on CuInS2 (I-42d): ionisation energy 5.05 eV."], "ground_state": {"method": "r²SCAN", "program": "dft", "energy_above_hull_meV_per_atom": 0, "magnetic_order": "none"}, "run_times": {"this_property": ["The learned potential PET-OMat, first guess at the structure, which DFT may not use (8 atoms): 9 s on 4 vCPUs (AMD EPYC).", "The learned potential PET-OMat, screening and relaxations of candidate slabs, 3 runs (at most 128 atoms): from 40 s (1 face) to 4.7 min (13 faces) on 16 vCPUs, summing to 6.8 min.", "r²SCAN relaxation in a fixed cell, 6 runs (cell with vacuum): from 25 s (24 atoms, 16 k-points, 5 steps) to 1.8 min (64 atoms, 9 k-points, 6 steps) on 16 vCPUs, summing to 5.1 min.", "r²SCAN single point, 15 runs: from 17 s (16 atoms, 126 k-points) to 4.3 min (64 atoms, 49 k-points, cell with vacuum) on 16 vCPUs, summing to 16 min.", "r²SCAN single point, 5 runs: from 17 s (8 atoms, 225 k-points) to 33 s (16 atoms, 112 k-points) on 4 vCPUs (AMD EPYC), summing to 2.1 min.", "r²SCAN single point with band energies, 3 runs (cell with vacuum): from 56 s (40 atoms, 25 k-points, bands at 20 k-points) to 3.0 min (64 atoms, 16 k-points, bands at 20 k-points) on 16 vCPUs (AMD EPYC), summing to 6.0 min.", "r²SCAN single point with band energies, 2 runs (8 atoms, bands at 1 k-point): 8 s (5×5×5 k-mesh) and 8 s (147 k-points) on 4 vCPUs (AMD EPYC).", "HSE06 single point (8 atoms, 5×5×5 k-mesh): 19 s on 16 vCPUs (AMD EPYC).", "HSE06 single point, 3 runs (9 k-points, cell with vacuum): from 3.8 min (24 atoms) to 39 min (48 atoms) on 16 vCPUs (AMD EPYC), summing to 50 min.", "Together these used 23 vCPU-hours.", "These runs were for 4 cuts of its faces together."]}}